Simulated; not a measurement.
{"formula": "MgAg2ZnGa2", "space_group": "P2_1/m", "property": "orbital make-up of the electronic states", "method": {"name": "r²SCAN, with Löwdin's projections of the states", "program": "our DFT code", "known_error": "In our tests on 61 crystals, our DFT code and VASP agreed within 0.05 eV on a centre and 1 point on a share nine times in ten, but another choice of orbitals often changes a share by 10 to 60% of itself, and typically moves a centre by 0.1 eV, or by 0.3 for an early metal's d and 0.7 for a metal's p."}, "notes": ["Our DFT code projects the states on free atoms' orbitals, made orthogonal by Löwdin's method, and our own script averages over energy, so counts and shares are approximate.", "A shell's centre is the mean energy of the middle 80% of its filled states, over all its element's atoms, and its marks are the means around their 10% and 90% points. Its count includes its share of the bonds, so a formally empty shell has one too.", "In our tests against measurement (in arXiv:1505.05245 and arXiv:2007.11150), r²SCAN put the d states of Zn and Cd 1.6 to 3.2 eV too high.", "Energies are from the Fermi level, and states are counted down to −12 eV, or −17 for Zn 3d, Ga 4s and Ga 4p. A shell may have gaps between its marks, so its centre is a mean and needn't be a level. Weight in a distant band can pull a mark far out, and the centre too.", "Densities of states are of both spins, and are converged to about 5%, except beside narrow peaks and in dips. Those at the Fermi level are averaged over about 0.1 eV, so beside a steep edge they take in its tail."], "caution": "Some of these results are doubtful; see the notes after them.", "structure": {"cell": {"a": 6.597, "b": 5.169, "c": 6.925, "beta": 112.02}, "sites": [["Mg", "2e", 0.1657, 0.25, 0.3408], ["Ag", "2e", 0.6904, 0.25, 0.4485], ["Ag", "2e", 0.9386, 0.25, 0.8917], ["Zn", "2e", 0.5146, 0.25, 0.7237], ["Ga", "4f", 0.2805, 0.5037, 0.8821]], "relaxed_in": "r²SCAN", "starting_structure": "a calculated one from the Alexandria database"}, "values": {"filled_shells": {"Ag 4d": {"electrons_per_atom": 9.8, "centre_eV": -5.36, "lower_mark_eV": -6.4, "upper_mark_eV": -4.3}, "Zn 3d": {"electrons_per_atom": 10.0, "centre_eV": -7.72, "lower_mark_eV": -8.0, "upper_mark_eV": -7.1}, "Ga 4s": {"electrons_per_atom": 1.3, "centre_eV": -6.65, "lower_mark_eV": -10.2, "upper_mark_eV": -1.7}, "Ga 4p": {"electrons_per_atom": 2.7, "centre_eV": -3.63, "lower_mark_eV": -8.1, "upper_mark_eV": -0.6}}, "states_at_the_fermi_level_per_eV_per_atom": 0.24, "mean_states_per_eV_per_atom_in_ranges_from_the_fermi_level": {"−1.5 to 0 eV": 0.31, "−0.3 to 0 eV": 0.28, "0 to 0.3 eV": 0.2, "0 to 1.5 eV": 0.24}, "shares_at_the_fermi_level_percent": {"Ga 4p": 47, "Ga 4s": 7, "Ag 4d": 5, "Zn 3d": 1, "the rest": 41}, "states_at_the_fermi_level_per_eV_per_atom_of_its_element": {"Ag 4d": 0.035, "Zn 3d": 0.008, "Ga 4s": 0.053, "Ga 4p": 0.34}}, "ground_state": {"method": "r²SCAN", "program": "our DFT code", "energy_above_hull_meV_per_atom": 83, "magnetic_order": "none"}, "notes_on_the_results": {"notes": ["Within 1.5 eV of the Fermi level the density of states, per eV and atom and averaged over about 0.1 eV, is highest (0.35) at the upper end of that range. Within 1.5 eV of the Fermi level it is lowest (0.18) at +0.20 eV.", "The rest of the states lies in shells that aren't named, such as most elements' outer s, or in no orbital, as between the atoms. At the Fermi level it is so large that the named shells are a poor description. Most metals' empty p shells aren't projected on, so their neighbours' counts and shares take in part of that weight."]}, "run_times": {"this_property": ["Our DFT code, r²SCAN single point with density of states (12 atoms, 252 k-points, 1,430-point k-mesh for the density of states): 68 s on 16 vCPUs (Intel Xeon)."]}}